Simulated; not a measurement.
{"formula": "RbGeClF2", "space_group": "P2_1/m", "property": "band gap", "method": {"name": "HSE06, without phonons or spin–orbit coupling, but for the values that name the coupling", "program": "dft"}, "notes": ["Coordinates of k are in the reciprocal axes of the conventional cell."], "structure": {"cell": {"a": 5.433, "b": 5.992, "c": 7.259, "beta": 106.46}, "sites": [["Rb", "2e", 0.1642, 0.25, 0.3274], ["Ge", "2e", 0.3796, 0.25, 0.8718], ["Cl", "2e", 0.8101, 0.25, 0.8468], ["F", "4f", 0.2842, 0.0309, 0.6894]], "relaxed_in": "r²SCAN+rVV10", "starting_structure": "a calculated one, made by putting other elements into a structure from the Materials Project or the Crystallography Open Database and relaxing it with the learned potential PET-OMat"}, "values": {"band_gap_eV": 4.45, "gap_type": "indirect, but nearly direct", "valence_top_at": "zone-boundary point k = (0.5, 0, 0)", "conduction_bottom_at": "zone-boundary point k = (0.5, 0, −0.5)", "least_direct_gap_eV": 4.47, "least_direct_gap_at": "zone-boundary point k = (0.5, 0, −0.5)", "band_gap_with_spin_orbit_eV": 4.45}, "ground_state": {"method": "r²SCAN+rVV10", "program": "dft", "energy_above_hull_meV_per_atom": 66, "band_gap_eV": 3.84, "magnetic_order": "none"}, "notes_on_the_results": {"notes": ["Spin–orbit coupling doesn't change the gap in r²SCAN on this structure, and so is taken not to change HSE06's."], "on_the_method": {"known_error": "In our tests on ten ionic halides to which it gave 4 to 6 eV, HSE06 was 1.1 to 2.6 eV narrower than the measured band gap."}}, "run_times": {"this_property": ["HSE06 single point with band energies (10 atoms, 24 k-points, bands at 5 k-points): 5 s on 16 vCPUs (AMD EPYC).", "r²SCAN single point, 2 runs (10 atoms): 14 s (40 k-points) and 16 s (160 k-points) on 4 vCPUs (Intel Xeon).", "r²SCAN single point with band energies (10 atoms, 40 k-points, bands at 104 k-points): 11 s on 16 vCPUs (Intel Xeon).", "r²SCAN single point with band energies (10 atoms, 40 k-points, bands at 28 k-points): 15 s on 4 vCPUs (Intel Xeon).", "r²SCAN+SOC single point with band energies (10 atoms, 40 k-points, with a search for the band edges over many further k-points): 12 s on 16 vCPUs (Intel Xeon).", "Together these used 10 vCPU-minutes.", "Of these, the runs added for a study of the band edges with spin–orbit coupling (methods run: r²SCAN, r²SCAN+SOC) used 9.1 vCPU-minutes.", "A calculation may also rest on runs that weren't added for it."]}}